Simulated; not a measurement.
{"series": "The residual resistivity of amorphous Ru–Ta–N with Ru:Ta about 2:3", "what_changes": "the share of N", "about": "These values are gathered from the members' own records, and the series may have further members that aren't given here. A pair of members is compared in the methods that have both. The methods disagree on it if two put it in opposite orders, each by more than any stated margin, and it's otherwise too close to tell if one is within that margin. Signs are counted likewise. A percentage is null where the mean size is within the margin. Agreement between methods doesn't show that they're right.", "quantities": [{"quantity": "the residual resistivity, in µΩ·cm", "methods_and_checks": ["The Kubo–Greenwood formula on plane-wave DFT in VASP, with our own extrapolation from an added scattering rate η to none, in three glasses of about 140 atoms that a learned potential quenched, with their atoms at rest after relaxations by a learned potential and then PBEsol. The cells' scatter leaves a value unsure by several per cent or more, in all the methods alike, so close members' order is unsure. We haven't tested the size of the glass's cell, or the speed of its quench. This method missed its lab check on glasses. r²SCAN (or PBEsol, for one with moments) was off by a factor of 1.5 on average, where our limit for passing is 1.35, against the measured resistivities of 14 amorphous alloys of transition metals with Si, Al or N. It was too low for 12 of them, and sevenfold too low for the richest in Si. It also put two of Ti with Si in the wrong order, among three pairs that differ only in composition. All were of two elements, only one had N, and none had Cu, Ru, Rh, Ir, B, C, O or two transition metals."], "members": [{"member": "10.0 at.% N", "r²SCAN": 169.0, "PBEsol": 157.0, "LDA": 153.0}, {"member": "25.0 at.% N", "r²SCAN": 202.0, "PBEsol": 189.0, "LDA": 186.0}, {"member": "40.0 at.% N", "note": "Above about 300 µΩ·cm, localisation and the functionals' too small gaps matter, so the true value may be far higher. A relaxation stopped early, with forces of up to 0.32 eV/Å and pressures of up to 0.2 GPa.", "r²SCAN": 371.0, "PBEsol": 332.0, "LDA": 326.0}], "agreement": {"margin": 10.0, "all methods": {"on_each_member's_sign": {"agree": 3, "disagree": 0}, "on_each_pair's_order": {"agree": 3, "disagree": 0}}, "PBEsol against r²SCAN": {"on_each_member's_sign": {"agree": 3, "disagree": 0}, "on_each_pair's_order": {"agree": 3, "disagree": 0}, "mean_difference": -21.3, "mean_absolute_difference_as_percent_of_the_mean_size": 8.6, "mean_absolute_difference_in_changes_between_members_as_percent_of_their_mean_size": 13.4}, "LDA against r²SCAN": {"on_each_member's_sign": {"agree": 3, "disagree": 0}, "on_each_pair's_order": {"agree": 3, "disagree": 0}, "mean_difference": -25.7, "mean_absolute_difference_as_percent_of_the_mean_size": 10.4, "mean_absolute_difference_in_changes_between_members_as_percent_of_their_mean_size": 14.4}}}]}